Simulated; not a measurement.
{"formula": "Tm3Al2", "space_group": "P4_2/mnm", "property": "phonon-limited electrical resistivity", "method": {"name": "An attempt at harmonic phonons and their coupling to each spin's electrons by linear response in PBEsol, without spin–orbit coupling", "program": "our DFT code", "known_error": "It leaves out magnons and disorder of the spins, and in our tests it gave 0.24 to 0.79 times the measured resistivities of seven magnets that are ordered at 300 K, and Fe's current a polarisation of 21%, against 77% measured in a film (arXiv:2412.20531), but no crystal in those tests has 4f moments."}, "notes": ["It's in PBEsol since we don't run r²SCAN's linear response on magnets.", "The remaining notes are on the crystal's structure and ground state.", "Tm is calculated as trivalent, with its 4f electrons held in the core, so their moment and levels are left out. Its PAW file is pslibrary's, regenerated with an added f projector that was set by agreement with VASP."], "caution": "The crystal's structure or ground state is in some doubt; see the notes after the results.", "values": {"resistivity_300K_microohm_cm": null}, "structure": {"cell": {"a": 8.08, "c": 7.498}, "sites": [["Tm", "4d", 0, 0.5, 0.25], ["Tm", "4f", 0.1518, 0.1518, 0], ["Tm", "4g", 0.2985, 0.7015, 0], ["Al", "8j", 0.3809, 0.3809, 0.1984]], "relaxed_in": "r²SCAN", "starting_structure": "a calculated one from the Materials Project"}, "measured": ["The measured Néel temperature is 3 K, by magnetisation measurements (Barbara et al., Journal of Applied Physics, 1968). The calculation holds the 4f electrons of Tm in the core, and so leaves out their moments."], "ground_state": {"method": "r²SCAN", "program": "our DFT code", "energy_above_hull_meV_per_atom": 11, "magnetic_order_without_4f_moments": "antiferromagnetic"}, "notes_on_the_results": {"notes": ["No value is given. PBEsol loses its moments, so the response would be of another state than the ground state's. Either state may be the real one.", "The remaining notes are on the crystal's structure and ground state.", "Only some starts reach its moments, and DFT often gives such a metal moments that the real one lacks, so this one's may not be real. In the real crystal, ordered 4f spins can induce such weak moments, and set their order."]}, "run_times": {"this_property": ["Our DFT code, PBEsol single point, 2 runs (20 atoms): 33 s (180 k-points) and 59 s (3×3×3 k-mesh, spin-polarised) on 4 vCPUs (Intel Xeon).", "Our DFT code, PBEsol single point (20 atoms, 180 k-points, spin-polarised): 92 s on 16 vCPUs (Intel Xeon).", "Our DFT code, PBEsol relaxation (20 atoms, 5×5×5 k-mesh, 7 steps): 50 s on 16 vCPUs (Intel Xeon).", "Together these used 44 vCPU-minutes."]}}